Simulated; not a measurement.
{"step": "Mo(N(CH3)2)3* → Mo(N(CH3)2)2* + N(CH3)2*", "face": "Mo(321)", "about": "Part of a network of reactions for the thermal atomic layer deposition of Mo on itself. The slab was cut from the crystal at rev-vdW-DF2's lattice (a = 3.149 Å), and is 8.2 Å thick, with its lowest 45% of atoms held. It has narrow (110) terraces, between close-packed steps. In rev-vdW-DF2's tests of this slab with Cl, CO and an adatom, a finer k-mesh than the energies' moved an energy of adsorption by up to 0.02 eV (0.9%), a wider cell (where the site was the same) by 0.010 eV (0.5%), and more held layers by 0.007 eV (0.4%), where the percentages are of those energies' mean size.", "method": "Plane-wave PAW DFT in our DFT code. rev-vdW-DF2 made the structures and vibrations, from starts that learned potentials proposed, and r²SCAN+rVV10, optB88-vdW and RPBE are single points on those structures. optB88-vdW is close kin to rev-vdW-DF2, so their agreement shows little, and RPBE has no dispersion, so it binds large fragments too weakly. A star marks what is adsorbed. Each fragment is alone in its cell on a clean face, where a film that grows is crowded and rough. Energies are electronic, with no zero-point energy unless they say so. The slab is Mo99, with its lowest 45 atoms held, in a cell of 1.67 nm² by 25 Å, with a dipole correction. Its k-mesh is 2×2 shifted for structures and 2×2 shifted for energies, which are extrapolated from a Gaussian smearing of 0.2 eV. Each energy had a search for lower electronic states. rev-vdW-DF2's also tested for a magnet, and the other methods have spin only where it found one. Wavenumbers are with the slab held still, so by the reduced mass the stretch of a bond to one of its atoms is too low, by up to about half where that atom is much the lighter. Reactants and products are each at their lowest found, and apart, from runs that aren't among those timed here. Atoms count as bonded within 1.22 times the sum of their covalent radii plus 0.1 Å, and hollows of different stacking aren't told apart.", "search": "The learned potential PET-MAD began 18 scans and 40 guesses with the bonds half made, and refined the lowest, which it also tried at 24 other places. Another learned potential climbed from 32 copies of the lowest tops. DFT tried 3 of the lowest paths, and a lower one may exist. Moves between sites and conformers are taken to be faster than the step. One calculator jumped between all these structures, which is the likely cause of any warning on its trajectory's energy.", "known_errors": ["Against 15 barriers of small molecules on Ru, Rh, Ir and NiAl, derived from measurements (three are those of functionals that match molecular beams, one of them RPBE), the mean absolute error was 0.41 eV (46% of the mean size) in rev-vdW-DF2, 0.50 (55%) in r²SCAN+rVV10, 0.35 (39%) in optB88-vdW and 0.16 (18%) in RPBE. On average rev-vdW-DF2 put the 7 from the gas 0.56 eV (77%) too low, the 5 splittings on the surface 0.29 eV (31%) too low and the 3 recombinations 0.28 eV (22%) too high. In rev-vdW-DF2, 29 differences between them of over 0.2 eV (0.87 on average) were 58% off, and 86% had the right sign. So rev-vdW-DF2 missed our pass mark (0.2 eV and 25%, with differences under 50% off and 85% right in sign). RPBE met it. Trends between faces are barely tested. No measured case had a halogen, a precursor or a large ligand, or was on Mo or a silicide.", "In all 26 whole reactions that were checked against tabulated enthalpies (of metal halides, carbonyls and RuO₄), all four methods put the way from the gaseous precursor to the film too far uphill, by a mean 1.6 to 1.9 eV a molecule (47% to 57% of the mean size). Their spread doesn't show this error, and how it's shared among the steps is unknown.", "A random 162 steps were searched again on PET-MAD alone, about three times as hard and from another seed. In rev-vdW-DF2 its top was over 0.1 eV lower (about 14% of a typical barrier) in 24, and that much higher in 11. Only 10 of the lower ones were converged saddles that lead to the products, and those were at most 0.5 eV lower.", "As a test of the program alone, VASP made r²SCAN+rVV10 single points on the same structures for 1099 steps of smaller fragments without spin. Its barriers differed from our DFT code's by a mean 0.004 eV (0.6% of their mean size), and by at most 0.03."], "outcome": "The top is a saddle that was converged on DFT's forces, with a negative curvature along its mode. DFT relaxations from its two sides gave the structures before and after it. Those could stop at 0.05 eV/Å, so either may be a shelf and no true minimum.", "top_above_the_reactants_eV": {"rev-vdW-DF2": 0.03, "r²SCAN+rVV10": 0.02, "optB88-vdW": 0.02, "RPBE": -0.02, "range": "0.05 eV, of values near zero (0.01 eV without RPBE)"}, "reaction_energy_eV": {"rev-vdW-DF2": -1.23, "r²SCAN+rVV10": -1.22, "optB88-vdW": -1.25, "RPBE": -1.6, "range": "0.38 eV, 29% of their mean size (0.03 eV without RPBE)", "signs": "agree"}, "rates": {"about": "By transition-state theory, at kT/h over the highest in free energy of the top and the two sides, with no tunnelling, diffusion or count of equivalent paths. Where two fragments meet, a constant is per site, and is to be multiplied by both coverages. The adsorbate's atoms vibrate harmonically on a rigid slab, with imaginary modes and those under 50 cm⁻¹ raised to that, which understates the entropy of what is loosely bound.", "°C": [200, 300, 400], "forward": {"rev-vdW-DF2_zero_point_change_to_the_top_eV": -0.03, "rev-vdW-DF2_prefactor_over_the_top_at_300_°C_per_s": "4.6e+12", "log10_rate_constant_per_s": {"rev-vdW-DF2": [12.6, 12.7, 12.7], "r²SCAN+rVV10": [12.6, 12.7, 12.7], "optB88-vdW": [12.7, 12.7, 12.7], "RPBE": [13.0, 13.1, 13.1], "range": [0.4, 0.4, 0.4], "range_without_RPBE": [0.1, 0.0, 0.0]}}, "backward": {"rev-vdW-DF2_zero_point_change_to_the_top_eV": 0.0, "rev-vdW-DF2_prefactor_over_the_top_at_300_°C_per_s": "1.8e+11", "log10_rate_constant_per_s": {"rev-vdW-DF2": [-2.1, 0.2, 1.8], "r²SCAN+rVV10": [-2.0, 0.3, 1.9], "optB88-vdW": [-2.3, 0.0, 1.7], "RPBE": [-5.7, -2.7, -0.6], "range": [3.7, 3.0, 2.5], "range_without_RPBE": [0.3, 0.3, 0.2]}}}, "in_rev-vdW-DF2": {"apart": {"Mo(N(CH3)2)3*": "Mo to 6 Mo; N to 1 Mo (×3); C to 1 Mo", "Mo(N(CH3)2)2*": "Mo to 6 Mo; N to 1 Mo (×2)", "N(CH3)2*": "N to 2 Mo"}, "along_the_path": {"before": {"eV_against_the_top_on_the_structures_mesh": -0.03, "parting_Mo1–N6_Å": 2.37, "bonded": "Mo to 6 Mo; C to 1 Mo; N to 1 Mo (×3)"}, "top": {"eV_against_the_top_on_the_structures_mesh": 0.0, "parting_Mo1–N6_Å": 2.71, "bonded": "Mo to 6 Mo; C to 1 Mo; N to 1 Mo (×3)"}, "after": {"eV_against_the_top_on_the_structures_mesh": -0.77, "parting_Mo1–N6_Å": 3.79, "bonded": "Mo to 6 Mo; N to 2 Mo; N to 1 Mo (×2)"}}, "at_the_top": {"bonds_to_the_slab_Å": {"Mo1–Mo(s)": [2.49, 2.58, 2.83, 2.94, 3.09, 3.31], "C2–Mo(s)": [2.57], "N6–Mo(s)": [2.1], "N15–Mo(s)": [2.17], "N24–Mo(s)": [2.21]}, "own_bonds_Å": {"C2–H5": 1.14, "C2–N6": 1.45, "N6–C7": 1.47, "Mo1–N15": 2.17, "C11–N15": 1.47, "N15–C16": 1.47, "Mo1–N24": 2.14, "C20–N24": 1.48, "N24–C25": 1.46}, "bader_charge_e": -0.92, "bader_charges_e": {"Mo1": 0.7, "C2": 0.26, "N6": -1.07, "C7": 0.32, "C11": 0.28, "N15": -1.11, "C16": 0.3, "C20": 0.27, "N24": -1.1, "C25": 0.31}, "work_function_eV": {"clean": 4.46, "with_it": 3.58}, "d_band_centre_of_the_bonded_atoms_when_clean_eV": -0.19, "largest_move_of_a_slab_atom_Å": 0.2, "wavenumbers_cm-1": "57i 64 95 103 110 116 132 138 161 174 181 192 205 208 224 235 244 261 270 279 295 319 326 358 375 428 449 486 496 513 879 888 898 999 1008 1016 1040 1043 1059 1084 1090 1092 1103 1104 1114 1174 1176 1178 1322 1355 1366 1375 1377 1393 1394 1399 1402 1408 1410 1418 1421 1427 1438 1451 1458 1468 2522 2739 2787 2810 2818 2839 2859 2876 2880 2883 2893 2899 2901 2924 2925 2967 2973 3068", "structure_Å": "Mo1 0.00 0.00 0.98; C2 3.29 0.07 2.38; H3 3.34 0.45 3.42; H4 3.16 0.96 1.73; H5 4.33 -0.38 2.22; N6 2.26 -0.92 2.15; C7 2.52 -2.03 3.08; H8 3.58 -2.33 3.02; H9 2.30 -1.73 4.13; H10 1.93 -2.91 2.83; C11 -0.66 -2.53 2.80; H12 0.04 -3.24 2.30; H13 -1.47 -3.14 3.24; H14 -0.09 -2.04 3.61; N15 -1.21 -1.58 1.82; C16 -2.56 -1.17 2.24; H17 -3.01 -0.51 1.48; H18 -3.23 -2.06 2.33; H19 -2.53 -0.65 3.21; C20 -0.91 2.20 2.57; H21 -0.59 1.90 3.58; H22 -1.79 1.62 2.27; H23 -1.23 3.27 2.61; N24 0.19 2.04 1.60; C25 1.35 2.73 2.14; H26 1.12 3.80 2.32; H27 2.21 2.68 1.44; H28 1.68 2.29 3.11; Mo(s) -0.63 -0.59 -1.46; Mo(s) 1.76 0.78 -1.44; Mo(s) -2.64 1.05 -0.72; Mo(s) -0.26 2.38 -0.54; Mo(s) -0.60 -2.75 0.10; Mo(s) 1.93 -1.31 0.11; Mo(s) 4.39 0.06 0.05"}}, "notes": ["Whatever has over nine atoms other than H is in a wider cell than the rest. Each energy is taken against its own cell's clean slab."], "run_times": ["a search for a fragment's poses with the learned potential PET-MAD (127 atoms): 1,662 s on 16 vCPUs (Intel Xeon).", "a search for a step's saddles with the learned potential PET-MAD (127 atoms): 2,153 s on 16 vCPUs (Intel Xeon).", "rev-vdW-DF2 search for a saddle and its ends in our DFT code, with the learned potential PET-MAD choosing the steps, 2 runs (127 atoms): 995 to 8,842 s each on 16 vCPUs (AMD EPYC, Intel Xeon).", "rev-vdW-DF2 relaxation of a slab in our DFT code (99 atoms): 82 s on 16 vCPUs (AMD EPYC).", "rev-vdW-DF2 single point on a slab in our DFT code, with a search for lower electronic states, 3 runs (99 to 127 atoms): 57 to 800 s each on 16 vCPUs (AMD EPYC).", "r²SCAN+rVV10 single point on a slab in our DFT code, with a search for lower electronic states, 2 runs (99 to 127 atoms): 197 to 528 s each on 16 vCPUs (AMD EPYC, Intel Xeon).", "optB88-vdW single point on a slab in our DFT code, with a search for lower electronic states, 2 runs (99 to 127 atoms): 69 to 90 s each on 16 vCPUs (AMD EPYC).", "RPBE single point on a slab in our DFT code, with a search for lower electronic states, 2 runs (99 to 127 atoms): 51 to 106 s each on 16 vCPUs (AMD EPYC, Intel Xeon).", "searches for saddles and their ends with a learned potential, and not DFT (127 atoms): 29 s on one shared H100.", "rev-vdW-DF2 force constants of an adsorbate by finite differences in our DFT code, 5 runs (127 atoms): 966 to 2,187 s each on 16 vCPUs (AMD EPYC, Intel Xeon)."]}